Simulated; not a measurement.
{"formula": "Hf8C2N3", "space_group": "C2/m", "property": "orbital make-up of the electronic states", "method": {"name": "r²SCAN, with Löwdin's projections of the states", "program": "our DFT code", "known_error": "In our tests on 61 crystals, our DFT code and VASP agreed within 0.05 eV on a centre and 1 point on a share nine times in ten, but another choice of orbitals often changes a share by 10 to 60% of itself, and typically moves a centre by 0.1 eV, or by 0.3 for an early metal's d and 0.7 for a metal's p."}, "notes": ["Our DFT code projects the states on free atoms' orbitals, made orthogonal by Löwdin's method, and our own script averages over energy, so counts and shares are approximate.", "A shell's centre is the mean energy of the middle 80% of its filled states, over all its element's atoms, and its marks are the means around their 10% and 90% points. Its count includes its share of the bonds, so a formally empty shell has one too.", "What a shell has below the lowest energy that is counted, as in the 2s bands of N, O and F, is left out, so its count can be short.", "Energies are from the Fermi level, and states are counted down to −12 eV. A shell may have gaps between its marks, so its centre is a mean and needn't be a level. Weight in a distant band can pull a mark far out, and the centre too.", "Densities of states are of both spins, and are converged to about 5%, except beside narrow peaks and in dips. Those at the Fermi level are averaged over about 0.1 eV, so beside a steep edge they take in its tail.", "The rest of the states lies in shells that aren't named, such as most elements' outer s, or in no orbital, as between the atoms. Most metals' empty p shells aren't projected on, so their neighbours' counts and shares take in part of that weight.", "These states are calculated without spin–orbit coupling, which would split Hf 5d."], "values": {"filled_shells": {"Hf 5d": {"electrons_per_atom": 2.7, "centre_eV": -2.71, "lower_mark_eV": -6.6, "upper_mark_eV": -0.5}, "C 2p": {"electrons_per_atom": 3.3, "centre_eV": -3.47, "lower_mark_eV": -5.5, "upper_mark_eV": -1.9}, "N 2p": {"electrons_per_atom": 4.1, "centre_eV": -5.23, "lower_mark_eV": -6.5, "upper_mark_eV": -3.1}}, "states_at_the_fermi_level_per_eV_per_atom": 0.37, "mean_states_per_eV_per_atom_in_ranges_from_the_fermi_level": {"−1.5 to 0 eV": 0.54, "−0.3 to 0 eV": 0.39, "0 to 0.3 eV": 0.4, "0 to 1.5 eV": 0.37}, "shares_at_the_fermi_level_percent": {"Hf 5d": 80, "C 2p": 5, "N 2p": 5, "the rest": 9}, "states_at_the_fermi_level_per_eV_per_atom_of_its_element": {"Hf 5d": 0.48, "C 2p": 0.13, "N 2p": 0.086}}, "structure": {"cell": {"a": 10.569, "b": 6.463, "c": 5.547, "beta": 91.19}, "sites": [["Hf", "4i", 0.1171, 0, 0.6769], ["Hf", "4i", 0.3788, 0, 0.3396], ["Hf", "8j", 0.129, 0.2452, 0.1654], ["C", "4i", 0.2583, 0, 0.002], ["N", "2a", 0, 0, 0], ["N", "4h", 0, 0.248, 0.5]], "relaxed_in": "r²SCAN", "starting_structure": "a calculated one from the Alexandria database"}, "ground_state": {"method": "r²SCAN", "program": "our DFT code", "energy_above_hull_meV_per_atom": 90, "magnetic_order": "none"}, "notes_on_the_results": {"notes": ["Within 1.5 eV of the Fermi level the density of states, per eV and atom and averaged over about 0.1 eV, is highest (0.72) at −1.35 eV. It stays above half of that from −1.93 to +0.42 eV, which reaches beyond those 1.5 eV. Within 1.5 eV of the Fermi level it is lowest (0.33) at +0.55 eV."]}, "run_times": {"this_property": ["Our DFT code, r²SCAN single point with density of states (13 atoms, 7×7×7 k-mesh, 12×12×12 k-mesh for the density of states): 1.8 min on 16 vCPUs (Intel Xeon)."]}}